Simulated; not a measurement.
{"kind": "a ferroelectric domain wall's energy and its barrier to moving", "material": "ZrO₂", "phase": "the polar orthorhombic phase (Pca2₁), with its long axis a, its polar and spacer layers of oxygen stacked along b, and its polar axis c. Its non-polar parent is taken as the cubic fluorite", "condition": "a bulk crystal strained across its polar axis, by −1.5% along a and 0% along b, with c relaxed, as in a film", "wall": "180° wall on (100), with the tetragonal pattern kept and the polar layers in register", "domains": "B is A under the operation (−a,b,−c) about a cation's site of the cubic fluorite. The tetragonal pattern is the oxygen columns' alternating shift along a.", "route": "As the wall moves, each oxygen stays within its own tetrahedron of cations.", "method": "Plane-wave PAW DFT at 0 K, with no applied field and no zero-point energy, in our DFT code, whose builds are named with the runs below. The main method is r²SCAN+rVV10, on whose forces the structures were relaxed. The periodic cell has 120 sites and two walls, and is 52 Å long. Its first two vectors are the single domain's, and its third was free, under that domain's own stress, so that the energies are enthalpies. The two domains were joined at a plane and relaxed, from 1 start. The learned potential PET-MAD then relaxed 15 shaken or shifted copies of one wall, and found no other low form that passed our tests. The step is a climbing elastic band of 7 images, on which one wall moves by 2.60 Å to its next like place, everywhere at once. PET-MAD relaxed 6 starting paths, and DFT 2 of them, with steps that the potential proposed. For those starts and steps, a rough term for long-range electric fields was added to the potential. All that was done again in r²SCAN and PBEsol, each from its own relaxed crystal. The values in LDA and HSE06 are single points on the main method's structures, stretched to each one's own lattice, which tend to agree better than separate relaxations would. Our DFT code's energies are on a 4×4×1 k-mesh through Γ, where the relaxations had it shifted, at a cutoff of 540 eV (510 in HSE06). Its search for lower electronic states was on for each of those points, which were closed shells, without spin. A real wall moves far more easily, by small nuclei and with the help of heat.", "numerical_checks": "In a few early wurtzites and PbTiO₃, VASP's wall energies and barriers on the same structures lay within 3% of these. In 19 walls a search three times as wide changed no energy by over 0.1%, and lowered no barrier by over 3.4 mJ/m² (7%). In short cells of 17 wurtzites and PbTiO₃ the RPA's wall energies lay 3 to 14% over r²SCAN's, and its barriers within 9%. In AgI, CuI and CuBr its energies were 25 to 290% higher, and its barriers up to 41%. In nine fluorites its energies lay within 3%, but for the Pbca wall's, which were about 10 mJ/m² (35 to 71%) lower, and its barriers were up to 54% higher. In longer cells GaN's values moved by under 1%, and the energy and barrier of PbTiO₃'s 90° wall by 1.5 and 11%.", "series": ["The 180° wall on (100), with the tetragonal pattern kept and the polar layers in register, moving so that each oxygen stays within its own tetrahedron of cations, in bulk ZrO₂ that is strained across its polar axis, changing the strain along a"], "lab_check": "No measured wall energy, barrier or binding energy was found for HfO₂ or ZrO₂, so these values are unchecked. Of the first twelve 180° walls calculated in Hf₀.₅Zr₀.₅O₂, the main method's lowest is the one that is locally Pbca, which is the one that has been imaged (PMC8814215). That is a weak test, since earlier calculations agree. A preprint's line scans find more La at two of HfO₂'s walls than in the domains (arXiv:2603.15041), and our mark, set beforehand, was that La paired with a vacancy binds by over 0.05 eV at more than half of the walls. It does so at four of the six that were calculated, one of them by only 0.07 eV, and the other two give no binding, since the vacancy hops. That too is weak, as it tests only a sign, and our rule for telling a hop was settled after those runs.", "wall_energy_mJ_per_m2": {"r²SCAN+rVV10": 208.1, "r²SCAN": 187.2, "PBEsol": 180.8, "LDA": 192.2, "HSE06": 166.6}, "barrier_to_one_step_mJ_per_m2": {"r²SCAN+rVV10": 53.0, "r²SCAN": 58.2, "PBEsol": 62.8, "LDA": 56.4, "HSE06": 62.5}, "agreement": "The methods agree on the sign of the wall's energy, and span 20% of the largest value. The methods agree on the sign of the barrier, and span 16% of the largest value.", "frame": "The wall lies in the xy plane, with the domain A above it and B below, and a step moves it upwards, so that B grows. From the non-polar parent, A's cations are shifted against its anions towards +x, and B's towards −x, and at a 90° wall both towards +z as well. A row is a line of atoms along x.", "in_r²SCAN+rVV10": {"single_domain": {"lattice_Å": {"a": 5.192, "b": 5.06, "c": 5.107}, "tensile_stress_GPa": {"a": -5.4, "b": -1.8, "c": 0.0}, "change_of_polarisation_as_the_wall_passes_by_Berry_phases_µC_per_cm2": 112.0}, "expansion_across_the_wall_pm": 1, "offset_of_A's_cation_lattice_from_B's_along_x_and_y_pm": [30, 29], "rows_across_the_wall": {"columns": "element, height above the wall (Å), shift along x (Å) from the middle of its four cations in the cubic parent", "rows": ["O -7.8 0.559", "O -7.8 0.015", "O -5.2 0.537", "O -5.2 0.017", "O -2.6 0.446", "O -2.6 0.015", "O 0.0 -0.001", "O 0.0 0.000", "O 2.6 -0.448", "O 2.6 -0.016", "O 5.2 -0.538", "O 5.2 -0.017", "O 7.8 -0.560", "O 7.8 -0.015"]}, "bonds_and_charges": {"about": "An ion's neighbours are the counter-ions within 1.27 times the mean of its three shortest bonds.", "in_a_domain": {"O": {"least_and_most_Bader_charge": [-1.35, -1.34]}, "Zr": {"ions_by_number_of_neighbours": {"7": 4}, "shortest_mean_longest_bond_Å": [2.034, 2.153, 2.245], "least_and_most_Bader_charge": [2.69, 2.69]}}, "within_2.9_Å_of_the_wall": {"O": {"least_and_most_Bader_charge": [-1.36, -1.33]}, "Zr": {"ions_by_number_of_neighbours": {"7": 4}, "shortest_mean_longest_bond_Å": [2.034, 2.15, 2.287], "least_and_most_Bader_charge": [2.69, 2.69]}}, "the_same_at_the_top_of_the_step": {"Zr": {"ions_by_number_of_neighbours": {"6": 1, "7": 4, "8": 1}, "shortest_mean_longest_bond_Å": [2.027, 2.158, 2.328], "least_and_most_Bader_charge": [2.68, 2.7]}, "O": {"least_and_most_Bader_charge": [-1.35, -1.33]}}}, "step": {"wall's_area_in_the_cell_Å2": 25.8, "images'_energies_meV": [0, 8, 31, 69, 86, 72, 35, 9, 0], "share_of_the_step's_dipole_by_formal_charges": [0.0, 0.02, 0.12, 0.28, 0.5, 0.7, 0.86, 0.96, 1.0], "furthest_move": "O, by 0.70 Å", "order": "The cell's 2 moving rows go partly out of step."}}, "in_r²SCAN": {"lattice_Å": {"a": 5.207, "b": 5.072, "c": 5.12}, "tensile_stress_GPa": {"a": -5.2, "b": -1.7, "c": 0.0}, "change_of_polarisation_as_the_wall_passes_by_Berry_phases_µC_per_cm2": 108.4}, "in_PBEsol": {"lattice_Å": {"a": 5.178, "b": 5.05, "c": 5.095}, "tensile_stress_GPa": {"a": -5.3, "b": -1.7, "c": 0.0}, "change_of_polarisation_as_the_wall_passes_by_Berry_phases_µC_per_cm2": 113.1}, "band_edges": {"about": "On the k-mesh, with the potentials lined up in the middles of the domains.", "r²SCAN+rVV10": {"gap_of_a_single_domain_eV": 4.417, "gap_of_the_cell_with_walls_eV": 4.275, "shifts_of_its_valence_and_conduction_edges_eV": [0.03, -0.11]}, "HSE06": {"gap_of_a_single_domain_eV": 5.547, "gap_of_the_cell_with_walls_eV": 5.426, "shifts_of_its_valence_and_conduction_edges_eV": [0.03, -0.09]}}, "structure_in_r²SCAN+rVV10": {"about": "The atoms within 5.5 Å of the plane where the domains were joined, in Å.", "cell": [[5.107, 0.0, 0.0], [0.0, 5.06, 0.0], [0.0, 0.0, 51.938]], "atoms": ["O 1.135 3.841 -5.286", "O 3.691 3.836 -5.086", "O 1.649 1.459 -4.622", "Zr -0.155 2.457 -4.040", "Zr 2.387 -0.219 -3.740", "O 1.131 3.478 -2.701", "O 3.691 3.462 -2.470", "O 1.532 0.852 -2.089", "O 4.152 0.811 -3.145", "Zr -0.135 -0.230 -1.435", "Zr 2.379 2.461 -1.149", "O 1.271 3.898 -0.114", "O 3.835 3.692 0.116", "O 1.308 1.418 0.459", "O 3.794 1.110 -0.459", "Zr 0.133 2.760 1.436", "Zr 2.726 0.068 1.150", "O 1.413 4.128 2.472", "O 3.973 4.113 2.702", "O 0.952 1.719 3.146", "O 3.571 1.679 2.089", "Zr 0.153 0.072 4.041", "Zr 2.718 2.749 3.741", "O 1.414 3.754 5.088", "O 3.970 3.749 5.287", "O 3.455 1.070 4.622"]}, "run_times": ["r²SCAN+rVV10 relaxation of the unit cell in our DFT code, with starts or steps proposed by the learned potential PET-MAD, and its Berry phases, 2 runs (12 atoms): 42 to 160 s each on 8 vCPUs (AMD EPYC, Intel Xeon).", "r²SCAN+rVV10 relaxations and elastic bands of a clean wall in our DFT code, with starts or steps proposed by the learned potential PET-MAD and a rough term for long-range fields (120 atoms): 4,208 s on 16 vCPUs (AMD EPYC).", "r²SCAN+rVV10 single points in our DFT code, with a search for lower electronic states (120 atoms): 730 s on 16 vCPUs (AMD EPYC).", "LDA relaxation of the unit cell in our DFT code, with starts or steps proposed by the learned potential PET-MAD, and its Berry phases, 2 runs (12 atoms): 42 to 61 s each on 8 vCPUs (AMD EPYC).", "LDA single points in our DFT code, with a search for lower electronic states (120 atoms): 198 s on 16 vCPUs (Intel Xeon).", "HSE06 relaxation of the unit cell in our DFT code, with starts or steps proposed by the learned potential PET-MAD, 2 runs (12 atoms): 51 to 164 s each on 8 vCPUs (AMD EPYC, Intel Xeon).", "HSE06 single points in our DFT code, with a search for lower electronic states (120 atoms): 4,655 s on 32 vCPUs (AMD EPYC 9755).", "r²SCAN relaxation of the unit cell in our DFT code, with starts or steps proposed by the learned potential PET-MAD, and its Berry phases, 2 runs (12 atoms): 49 to 320 s each on 8 vCPUs (AMD EPYC, Intel Xeon).", "r²SCAN relaxations and elastic bands of a clean wall in our DFT code, with starts or steps proposed by the learned potential PET-MAD and a rough term for long-range fields (120 atoms): 3,987 s on 16 vCPUs (Intel Xeon).", "r²SCAN single points in our DFT code, with a search for lower electronic states (120 atoms): 650 s on 16 vCPUs (Intel Xeon).", "PBEsol relaxation of the unit cell in our DFT code, with starts or steps proposed by the learned potential PET-MAD, and its Berry phases, 2 runs (12 atoms): 39 to 51 s each on 8 vCPUs (AMD EPYC).", "PBEsol relaxations and elastic bands of a clean wall in our DFT code, with starts or steps proposed by the learned potential PET-MAD and a rough term for long-range fields (120 atoms): 1,596 s on 16 vCPUs (AMD EPYC).", "PBEsol single points in our DFT code, with a search for lower electronic states (120 atoms): 395 s on 16 vCPUs (Intel Xeon)."]}